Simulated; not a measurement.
{"formula": "Ni4CuZn7", "space_group": "P-1", "property": "electric field gradients and quadrupole couplings", "method": {"name": "r²SCAN", "program": "our DFT code", "known_error": "In our tests on 74 crystals, 83 quadrupole couplings of various elements lay typically 10% from the measured ones, and within 25% four times in five, though small ones can be far off."}, "notes": ["The gradients are for atoms at rest. Vzz is the tensor's principal value of largest size. A coupling is the size of eQVzz/h, for the isotope's tabulated quadrupole moment Q (Stone, IAEA, INDC(NDS)-0833, 2021). A site's number counts its element's sites in the structure's order."], "caution": "Some of these results are doubtful; see the notes after them.", "values": {"sites": {"Ni1": {"Vzz_1e21_V_per_m2": -2.29, "asymmetry": 0.72, "isotope": "61Ni", "quadrupole_coupling_size_MHz": 8.99, "highest_NQR_line_MHz": 4.87}, "Ni2": {"Vzz_1e21_V_per_m2": -2.08, "asymmetry": 0.15, "isotope": "61Ni", "quadrupole_coupling_size_MHz": 8.14, "highest_NQR_line_MHz": 4.09}, "Cu": {"Vzz_1e21_V_per_m2": -3.87, "asymmetry": 0.26, "Vzz_axis": "towards a neighbouring Ni", "isotope": "63Cu", "quadrupole_coupling_size_MHz": 20.6, "highest_NQR_line_MHz": 10.4}, "Zn1": {"Vzz_1e21_V_per_m2": -4.1, "asymmetry": 0.98, "isotope": "67Zn", "quadrupole_coupling_size_MHz": 12.1, "highest_NQR_line_MHz": 3.21}, "Zn2": {"Vzz_1e21_V_per_m2": 2.1, "asymmetry": 0.57, "isotope": "67Zn", "quadrupole_coupling_size_MHz": 6.2, "highest_NQR_line_MHz": 1.76}, "Zn3": {"Vzz_1e21_V_per_m2": 1.87, "asymmetry": 0.95, "isotope": "67Zn", "quadrupole_coupling_size_MHz": 5.51, "highest_NQR_line_MHz": 1.47}, "Zn4": {"Vzz_1e21_V_per_m2": -2.06, "asymmetry": 0.44, "isotope": "67Zn", "quadrupole_coupling_size_MHz": 6.07, "highest_NQR_line_MHz": 1.76}}}, "structure": {"cell": {"a": 4.58, "b": 5.052, "c": 6.781, "alpha": 75.69, "beta": 73.04, "gamma": 88.24}, "sites": [["Ni", "2i", 0.1684, 0.4228, 0.328], ["Ni", "2i", 0.3267, 0.8339, 0.6694], ["Cu", "1a", 0, 0, 0], ["Zn", "1c", 0, 0.5, 0], ["Zn", "2i", 0.1661, 0.9176, 0.3428], ["Zn", "2i", 0.3306, 0.3351, 0.6568], ["Zn", "2i", 0.4984, 0.7502, 0.9916]], "relaxed_in": "r²SCAN", "starting_structure": "a calculated one from the Alexandria database"}, "ground_state": {"method": "r²SCAN", "program": "our DFT code", "energy_above_hull_meV_per_atom": 66, "magnetic_order": "none"}, "notes_on_the_results": {"notes": ["By Löwdin's projections, Cu's d orbitals hold 9.82 electrons, and dxy + dx²−y² − (dxz + dyz)/2 − dz² is 0.00, with z along the axis of Vzz. These counts move charge from anions to cations, so they compare only between sites with like neighbours, and to about 0.03 electron. A positive imbalance makes Vzz more positive, but uneven p orbitals, which aren't counted, often outweigh it.", "The gradient at Ni1 and Ni2 is less sure than the known error says. In our repeats of gradients over 0.3 × 10²¹ V/m² that passed our other checks, our DFT code's and VASP's sizes differed by over a quarter at 17 of 48 sites of Ni and 12 of 44 of Ir, against 4% of all others.", "At Ni1, Ni2, Zn1, Zn2, Zn3 and Zn4, a coarser mesh of k-points may change the gradient by up to a quarter, or by 0.04 × 10²¹ V/m² where it is small.", "Where the asymmetry is near 1, Vzz's sign and axis say little."]}, "run_times": {"this_property": ["Our DFT code, r²SCAN single point with electric field gradients, 2 runs (12 atoms): 22 s (672 k-points) and 75 s (1,386 k-points) on 16 vCPUs.", "Our DFT code, r²SCAN single point (12 atoms, 672 k-points): 68 s on 16 vCPUs (Intel Xeon).", "Together these used 44 vCPU-minutes."]}}